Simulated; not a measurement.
{"material": "amorphous Al₃₇Si₃₆B₂₇ oxide", "family": "silicate glasses and oxynitrides", "design": {"base": "Si", "second": "B", "second_percent": 27, "third": "Al", "third_percent": 37, "fourth": null, "fourth_percent": 0, "nitrogen": 0}, "nominal_atomic_percent": {"Al": 13.81, "B": 10.07, "O": 62.69, "Si": 13.43}, "method": "One cell of this glass, which learned potentials quenched from the melt and DFT then relaxed. One cell's values scatter about the glass's. Springs kept the hot anions from pairing. So fast a quench leaves more disorder than a real glass has, and the composition may really crystallise or unmix. VASP then calculated the cells in r²SCAN+rVV10 at one k-point, without spin. A cell counts as relaxed if no force is over 0.15 eV/Å. A learned potential proposes how the ions follow a strain or a field, and directions in which it slides are pinned. That can leave one cell's modulus a fifth too high. The moduli are Voigt's averages, an upper bound. Neighbours are counted within 1.32 times the cation's usual distance to its three nearest anions, and their means are over the cations. The mean bond length averages each kind of bond's median. The formation energy is from the elements' crystals and molecules, whose runs had their own cutoff and k-meshes, with no correction. The electrons' responses are plain r²SCAN's. The spectrum is of independent electrons on a finer mesh, with the empty bands raised by HSE06's shift. Tauc's line is fitted where α is 30,000 to 200,000 per cm, and no gap is given where it ends well below the cells' lowest transitions. The index is at 633 nm, from ε∞ in a finite field, with that spectrum's dispersion.", "check_against_measurements": {"summary": "Against measurements on dense films and bulk glasses of oxides and oxynitrides, this method's mean error, and its root-mean-square error in a change, were: density 1% low and 5% (45 cases); Young's modulus 18% low and 21% (29 cases); index 1% high and 3% (34 cases); dielectric constant κ 3% low and 37% (76 cases); Tauc gap 13% low and 23% (31 cases, and 1 with no value). Over amorphous materials of all sorts, they were 1% high and 2% for 50 bond lengths, and 1% high and 13% for 53 coordination numbers. No formation energy or thermal conductivity was compared.", "properties": {"density": {"bar": "met", "least_change_taken_as_resolved": "12%"}, "Young's modulus": {"bar": "missed, with an error in a change of 21% (23% among films), against a bar of 11% and 64% for predicting no change", "least_change_taken_as_resolved": "26%"}, "refractive index": {"bar": "missed, with an error in a change of 4.1% among films, against a bar of 3.5% and 19% for predicting no change", "least_change_taken_as_resolved": "7%"}, "dielectric constant κ": {"bar": "missed, with an error in a change of 37% (45% among films), against a bar of 15% and 90% for predicting no change", "least_change_taken_as_resolved": "57%"}, "Tauc gap": {"bar": "missed, with an error in a change of 23%, against a bar of 9% and 39% for predicting no change", "least_change_taken_as_resolved": "26%"}, "mean bond length": {"bar": "missed, with an error in a change of 2.7% among films, against a bar of 2% and 22% for predicting no change", "least_change_taken_as_resolved": "4%"}, "mean coordination number": {"bar": "missed, with an error in a change of 13% (15% among films), against a bar of 10% and 69% for predicting no change", "least_change_taken_as_resolved": "17%"}}}, "atoms_in_the_cell": {"Al": 14, "B": 10, "O": 62, "Si": 13}, "density_g_per_cm3": 2.397, "youngs_modulus_gpa": 71.429, "mean_coordination": 3.838, "mean_bond_length_angstrom": 1.636, "formation_energy_ev_per_atom": -2.911, "static_dielectric_constant": 5.132, "refractive_index": 1.529, "tauc_gap_ev": 6.831, "bulk_modulus_gpa": 45.957, "shear_modulus_gpa": 28.78, "electronic_dielectric_constant": 2.311, "hse06_gap_between_levels_at_gamma_ev": 6.129, "failures": [], "structure_from_the_learned_potential": {"cubic_cell_side_angstrom": 10.857, "positions_angstrom": {"Al": [[1.617, 0.901, 4.333], [3.05, 8.968, 4.455], [4.192, 2.181, 8.611], [3.856, 6.099, 4.333], [9.083, 0.945, 8.851], [3.677, 7.105, 7.301], [2.009, 7.209, 1.838], [6.373, 3.252, 4.679], [9.839, 0.399, 6.284], [2.464, 4.728, 8.771], [0.93, 7.843, 5.746], [4.378, 1.072, 4.66], [2.45, 7.938, 9.63], [7.171, 6.377, 3.975]], "B": [[0.501, 1.711, 1.88], [8.702, 2.969, 6.574], [10.781, 2.551, 10.483], [9.019, 2.797, 2.184], [6.573, 5.084, 2.241], [6.484, 4.656, 10.74], [0.679, 4.749, 2.913], [5.206, 0.207, 6.929], [5.762, 8.248, 4.384], [4.214, 4.312, 6.539]], "O": [[10.36, 6.012, 8.527], [3.725, 4.691, 3.359], [8.976, 1.75, 7.229], [5.611, 1.925, 3.59], [9.439, 8.36, 9.266], [1.119, 8.977, 9.231], [10.007, 10.543, 7.981], [3.615, 5.498, 6.055], [2.494, 4.333, 10.459], [6.101, 4.373, 1.186], [3.794, 8.619, 8.613], [4.832, 9.147, 4.306], [10.347, 3.825, 10.341], [10.432, 4.75, 3.758], [3.38, 2.72, 1.594], [2.791, 7.459, 0.358], [8.622, 10.399, 5.407], [3.022, 2.245, 4.269], [1.132, 4.078, 7.865], [10.716, 7.315, 4.267], [2.722, 7.941, 5.986], [7.884, 2.383, 2.796], [5.215, 10.516, 10.087], [5.769, 9.975, 7.57], [7.16, 8.394, 4.249], [7.809, 6.388, 8.547], [2.535, 6.466, 8.509], [6.175, 8.144, 9.529], [1.127, 9.244, 4.452], [8.499, 6.082, 5.024], [4.158, 0.92, 7.445], [9.435, 9.324, 3.195], [6.543, 4.629, 3.589], [0.34, 0.991, 5.452], [0.991, 2.321, 0.622], [5.078, 3.593, 5.812], [10.763, 8.449, 6.924], [5.498, 6.874, 4.529], [9.07, 4.074, 1.702], [1.101, 5.748, 2.173], [7.205, 10.695, 3.096], [7.097, 6.333, 2.21], [3.827, 3.865, 7.836], [5.652, 0.561, 5.707], [0.221, 5.866, 6.072], [5.676, 2.229, 9.506], [7.703, 0.587, 9.756], [2.954, 7.391, 3.443], [9.46, 4.057, 6.926], [6.251, 1.197, 1.048], [10.345, 1.501, 9.87], [3.06, 10.747, 4.588], [10.013, 1.884, 2.051], [0.778, 8.464, 1.96], [7.8, 3.016, 5.605], [1.242, 0.91, 2.609], [5.338, 6.626, 7.567], [9.233, 6.178, 10.823], [2.983, 1.897, 9.83], [1.335, 3.541, 2.971], [5.775, 5.502, 9.953], [7.701, 4.134, 10.323]], "Si": [[6.733, 1.269, 2.554], [10.728, 4.912, 7.423], [10.035, 5.902, 4.772], [2.608, 2.849, 0.177], [8.123, 9.776, 4.047], [6.249, 6.655, 8.876], [10.633, 9.06, 8.397], [5.228, 9.342, 8.976], [0.048, 8.7, 3.316], [2.953, 3.342, 3.039], [6.232, 0.937, 10.288], [9.091, 4.587, 0.168], [9.175, 6.782, 9.302]]}}, "structure_relaxed_by_dft": {"cubic_cell_side_angstrom": 10.848, "positions_angstrom": {"Al": [[1.617, 0.893, 4.335], [3.047, 8.967, 4.46], [4.178, 2.186, 8.6], [3.847, 6.097, 4.326], [9.068, 0.945, 8.843], [3.669, 7.101, 7.295], [2.012, 7.204, 1.834], [6.359, 3.252, 4.684], [9.834, 0.403, 6.284], [2.454, 4.725, 8.768], [0.929, 7.83, 5.734], [4.375, 1.081, 4.674], [2.448, 7.93, 9.621], [7.165, 6.372, 3.976]], "B": [[0.511, 1.69, 1.883], [8.692, 2.976, 6.566], [10.774, 2.549, 10.484], [9.023, 2.795, 2.188], [6.574, 5.072, 2.243], [6.488, 4.633, 10.728], [0.68, 4.748, 2.903], [5.221, 0.202, 6.922], [5.757, 8.244, 4.376], [4.2, 4.305, 6.535]], "O": [[10.355, 6.015, 8.519], [3.724, 4.688, 3.36], [8.976, 1.759, 7.228], [5.598, 1.93, 3.589], [9.433, 8.365, 9.254], [1.125, 8.976, 9.219], [10.007, 10.547, 7.975], [3.604, 5.494, 6.047], [2.482, 4.321, 10.452], [6.102, 4.361, 1.186], [3.788, 8.607, 8.599], [4.826, 9.143, 4.315], [10.363, 3.833, 10.335], [10.432, 4.745, 3.763], [3.389, 2.71, 1.588], [2.803, 7.456, 0.356], [8.615, 10.388, 5.417], [3.018, 2.239, 4.26], [1.13, 4.073, 7.853], [10.703, 7.316, 4.256], [2.719, 7.933, 5.984], [7.877, 2.383, 2.785], [5.195, 10.51, 10.073], [5.771, 9.952, 7.563], [7.158, 8.383, 4.242], [7.805, 6.393, 8.534], [2.529, 6.46, 8.503], [6.161, 8.129, 9.532], [1.13, 9.238, 4.444], [8.49, 6.082, 5.028], [4.174, 0.923, 7.44], [9.427, 9.329, 3.194], [6.538, 4.623, 3.595], [0.336, 1.009, 5.448], [0.998, 2.304, 0.626], [5.062, 3.577, 5.813], [10.758, 8.449, 6.912], [5.489, 6.865, 4.512], [9.082, 4.074, 1.701], [1.095, 5.751, 2.16], [7.192, 10.692, 3.103], [7.115, 6.319, 2.21], [3.814, 3.864, 7.836], [5.667, 0.563, 5.699], [0.23, 5.875, 6.063], [5.647, 2.248, 9.523], [7.67, 0.586, 9.721], [2.948, 7.391, 3.44], [9.447, 4.07, 6.917], [6.242, 1.186, 1.05], [10.302, 1.5, 9.892], [3.061, 10.742, 4.611], [10.019, 1.881, 2.067], [0.778, 8.458, 1.945], [7.787, 3.012, 5.599], [1.252, 0.884, 2.612], [5.327, 6.613, 7.56], [9.223, 6.182, 10.816], [2.968, 1.883, 9.813], [1.34, 3.538, 2.952], [5.777, 5.482, 9.938], [7.711, 4.116, 10.315]], "Si": [[6.722, 1.274, 2.555], [10.721, 4.917, 7.411], [10.026, 5.905, 4.765], [2.606, 2.835, 0.175], [8.114, 9.77, 4.051], [6.244, 6.641, 8.87], [10.628, 9.062, 8.385], [5.222, 9.329, 8.97], [0.048, 8.699, 3.303], [2.96, 3.339, 3.032], [6.21, 0.941, 10.282], [9.1, 4.586, 0.167], [9.169, 6.787, 9.295]]}}, "run_times": ["melt and quench on the learned potential PET-MAD-S 1.6 (with VASP's single points, to correct its pressure), 6 runs (99 to 102 atoms): 6,332 to 9,479 s each on 4 vCPUs (AMD EPYC).", "r²SCAN+rVV10 relaxation in VASP, 6 runs (99 to 102 atoms): 308 to 1,344 s each on 16 vCPUs (AMD EPYC, Intel Xeon).", "r²SCAN response to a field in VASP, 4 runs (99 to 102 atoms): 537 to 1,494 s each on 16 vCPUs (AMD EPYC, Intel Xeon).", "r²SCAN response to a field in VASP (again, by damped steps, as the Born charges had missed their sum rule), 3 runs (99 to 102 atoms): 975 to 3,214 s each on 16 vCPUs (AMD EPYC, Intel Xeon).", "r²SCAN+rVV10 force constants in VASP, 4 runs (99 to 102 atoms): 506 to 824 s each on 16 vCPUs (AMD EPYC, Intel Xeon).", "r²SCAN+rVV10 elastic constants in VASP, 6 runs (99 to 102 atoms): 534 to 1,084 s each on 16 vCPUs (AMD EPYC, Intel Xeon).", "HSE06 levels in VASP, 4 runs (99 to 102 atoms): 135 to 208 s each on 16 vCPUs (AMD EPYC).", "r²SCAN optical spectrum in VASP, 4 runs (99 to 102 atoms): 351 to 759 s each on 16 vCPUs (AMD EPYC)."]}